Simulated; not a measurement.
{"formula": "AgSbS3", "space_group": "R-3", "property": "orbital make-up of the electronic states", "method": {"name": "r²SCAN+rVV10, with Löwdin's projections of the states", "program": "our DFT code", "known_error": "In our tests on 61 crystals, our DFT code and VASP agreed within 0.05 eV on a centre and 1 point on a share nine times in ten, but another choice of orbitals often changes a share by 10 to 60% of itself, and typically moves a centre by 0.1 eV, or by 0.3 for an early metal's d and 0.7 for a metal's p."}, "notes": ["Our DFT code projects the states on free atoms' orbitals, made orthogonal by Löwdin's method, and our own script averages over energy, so counts and shares are approximate.", "A shell's centre is the mean energy of the middle 80% of its filled states, over all its element's atoms, and its marks are the means around their 10% and 90% points. Its count includes its share of the bonds, so a formally empty shell has one too.", "Energies are from the valence-band top, and states are counted down to −12 eV, or −17 for Sb 5s, Sb 5p and S 3p. A shell may have gaps between its marks, so its centre is a mean and needn't be a level. Weight in a distant band can pull a mark far out, and the centre too.", "The shares of the highest filled and the lowest empty state are means over any states that are degenerate with them. Those within 0.3 eV can differ, since a flatter band nearby can outweigh that state.", "The rest of the states lies in shells that aren't named, such as most elements' outer s, or in no orbital, as between the atoms. Most metals' empty p shells aren't projected on, so their neighbours' counts and shares take in part of that weight.", "These states are calculated without spin–orbit coupling, which would split Sb 5p.", "The remaining notes are on the crystal's structure and ground state.", "r²SCAN+rVV10 puts Cu's and Ag's filled d levels too high, so such a compound's gap is typically 0.6 to 1.1 eV too narrow, and can close."], "values": {"filled_shells": {"Ag 4d": {"electrons_per_atom": 9.7, "centre_eV": -3.13, "lower_mark_eV": -4.4, "upper_mark_eV": -1.1}, "Sb 5s": {"electrons_per_atom": 1.4, "centre_eV": -10.19, "lower_mark_eV": -14.7, "upper_mark_eV": -6.2}, "Sb 5p": {"electrons_per_atom": 2.5, "centre_eV": null, "lower_mark_eV": null, "upper_mark_eV": -2.4}, "S 3p": {"electrons_per_atom": 4.6, "centre_eV": -2.52, "lower_mark_eV": -5.7, "upper_mark_eV": -0.5}}, "shares_within_0.3_eV_of_the_valence_band_top_percent": {"S 3p": 77, "Ag 4d": 18, "Sb 5p": 1, "Sb 5s": 1, "the rest": 3}, "shares_within_0.3_eV_of_the_conduction_band_bottom_percent": {"S 3p": 64, "Sb 5s": 26, "Ag 4d": 2, "Sb 5p": 1, "the rest": 8}, "shares_of_the_highest_filled_state_percent": {"S 3p": 77, "Ag 4d": 19, "Sb 5p": 1, "the rest": 3}, "shares_of_the_lowest_empty_state_percent": {"S 3p": 42, "Sb 5s": 29, "the rest": 29}}, "structure": {"cell": {"a": 6.477, "c": 18.053}, "sites": [["Ag", "6c", 0, 0, 0.0841], ["Sb", "6c", 0, 0, 0.3351], ["S", "18f", 0.0049, 0.3783, 0.9164]], "relaxed_in": "r²SCAN+rVV10", "starting_structure": "a calculated one from the Alexandria database"}, "ground_state": {"method": "r²SCAN+rVV10", "program": "our DFT code", "energy_above_hull_meV_per_atom": 37, "magnetic_order": "none"}, "notes_on_the_results": {"notes": ["Part of Sb 5p lies far down, among the s bands, which pull its lower mark down to −13.1 eV, and can pull its centre too, which comes out at −6.14 eV, so neither is given as a value."]}, "run_times": {"this_property": ["Our DFT code, r²SCAN+rVV10 single point with density of states (10 atoms, 6×6×6 k-mesh, 11×11×11 k-mesh for the density of states): 20 s on 16 vCPUs (AMD EPYC)."]}}